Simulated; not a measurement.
{"step": "Me-amd* → CH3NC(CH3)NCH2* + H*", "abbreviations": {"Me-amd": "N,N'-dimethylacetamidinate, C4H9N2"}, "face": "Ni₂Al₃(10-11)", "about": "Part of a network of reactions for the thermal atomic layer deposition of Ni2Al3 on itself. The slab was cut from the crystal at rev-vdW-DF2's lattice (a = 4.023, c = 4.895 Å), and is 8.5 Å thick, with its lowest 56% of atoms held and Al outermost. In rev-vdW-DF2 it had the lowest surface energy of 27 endings of 9 low-index faces that aren't polar, each in its smallest cell, at chemical potentials midway between those of the film's equilibria with its two neighbouring solids. In rev-vdW-DF2's tests of this slab with Cl, CO and an adatom, a finer k-mesh than the energies' moved an energy of adsorption by up to 0.01 eV (0.9%), a wider cell (where the site was the same) by 0.01 eV (0.9%), and more held layers by 0.04 eV (2.9%), where the percentages are of those energies' mean size.", "method": "Plane-wave PAW DFT in our DFT code. rev-vdW-DF2 made the structures and vibrations, from starts that learned potentials proposed, and r²SCAN+rVV10, optB88-vdW and RPBE are single points on those structures. optB88-vdW is close kin to rev-vdW-DF2, so their agreement shows little, and RPBE has no dispersion, so it binds large fragments too weakly. A star marks what is adsorbed. Each fragment is alone in its cell on a clean face, where a film that grows is crowded and rough. Energies are electronic, with no zero-point energy unless they say so. The slab is Al60Ni30, with its lowest 50 atoms held, in a cell of 1.21 nm² by 27.5 Å, with a dipole correction. Its k-mesh is 2×2 shifted for structures and 3×3 for energies, which are extrapolated from a Gaussian smearing of 0.2 eV. Each energy had a search for lower electronic states. rev-vdW-DF2's also tested for a magnet, and the other methods have spin only where it found one. Wavenumbers are with the slab held still, so by the reduced mass the stretch of a bond to one of its atoms is too low, by up to about half where that atom is much the lighter. Reactants and products are each at their lowest found, and apart, from runs that aren't among those timed here. Atoms count as bonded within 1.22 times the sum of their covalent radii plus 0.1 Å, and hollows of different stacking aren't told apart.", "search": "The learned potential PET-MAD began 18 scans and 40 guesses with the bonds half made, and refined the lowest, which it also tried at 24 other places. Another learned potential climbed from 32 copies of the lowest tops. DFT tried 3 of the lowest paths, and a lower one may exist. Moves between sites and conformers are taken to be faster than the step. One calculator jumped between all these structures, which is the likely cause of any warning on its trajectory's energy.", "known_errors": ["Against 15 barriers of small molecules on Ru, Rh, Ir and NiAl, derived from measurements (three are those of functionals that match molecular beams, one of them RPBE), the mean absolute error was 0.41 eV (46% of the mean size) in rev-vdW-DF2, 0.50 (55%) in r²SCAN+rVV10, 0.35 (39%) in optB88-vdW and 0.16 (18%) in RPBE. On average rev-vdW-DF2 put the 7 from the gas 0.56 eV (77%) too low, the 5 splittings on the surface 0.29 eV (31%) too low and the 3 recombinations 0.28 eV (22%) too high. In rev-vdW-DF2, 29 differences between them of over 0.2 eV (0.87 on average) were 58% off, and 86% had the right sign. So rev-vdW-DF2 missed our pass mark (0.2 eV and 25%, with differences under 50% off and 85% right in sign). RPBE met it. Trends between faces are barely tested. No measured case had a halogen, a precursor or a large ligand, or was on Mo or a silicide.", "A random 162 steps were searched again on PET-MAD alone, about three times as hard and from another seed. In rev-vdW-DF2 its top was over 0.1 eV lower (about 14% of a typical barrier) in 24, and that much higher in 11. Only 10 of the lower ones were converged saddles that lead to the products, and those were at most 0.5 eV lower.", "As a test of the program alone, VASP made r²SCAN+rVV10 single points on the same structures for 1099 steps of smaller fragments without spin. Its barriers differed from our DFT code's by a mean 0.004 eV (0.6% of their mean size), and by at most 0.03."], "outcome": "The top is a saddle that was converged on DFT's forces, with a negative curvature along its mode. DFT relaxations from its two sides gave the structures before and after it. Those could stop at 0.05 eV/Å, so either may be a shelf and no true minimum.", "top_above_the_reactants_eV": {"rev-vdW-DF2": 1.17, "r²SCAN+rVV10": 1.26, "optB88-vdW": 1.16, "RPBE": 1.68, "range": "0.52 eV, 39% of their mean size (0.10 eV without RPBE)"}, "reaction_energy_eV": {"rev-vdW-DF2": -0.2, "r²SCAN+rVV10": -0.2, "optB88-vdW": -0.27, "RPBE": -0.09, "range": "0.18 eV, 95% of their mean size (0.07 eV without RPBE)", "signs": "agree"}, "rates": {"about": "By transition-state theory, at kT/h over the highest in free energy of the top and the two sides, with no tunnelling, diffusion or count of equivalent paths. Where two fragments meet, a constant is per site, and is to be multiplied by both coverages. The adsorbate's atoms vibrate harmonically on a rigid slab, with imaginary modes and those under 50 cm⁻¹ raised to that, which understates the entropy of what is loosely bound.", "°C": [200, 300, 400], "forward": {"rev-vdW-DF2_zero_point_change_to_the_top_eV": -0.2, "rev-vdW-DF2_prefactor_over_the_top_at_300_°C_per_s": "1.4e+11", "log10_rate_constant_per_s": {"rev-vdW-DF2": [0.8, 2.6, 3.9], "r²SCAN+rVV10": [-0.2, 1.8, 3.2], "optB88-vdW": [0.9, 2.7, 4.0], "RPBE": [-4.6, -1.8, 0.1], "range": [5.5, 4.5, 3.9], "range_without_RPBE": [1.1, 0.9, 0.8]}}, "backward": {"rev-vdW-DF2_zero_point_change_to_the_top_eV": -0.04, "rev-vdW-DF2_prefactor_over_the_top_at_300_°C_per_s": "6.7e+11", "log10_rate_constant_per_s": {"rev-vdW-DF2": [-2.4, 0.1, 1.8], "r²SCAN+rVV10": [-3.3, -0.7, 1.2], "optB88-vdW": [-3.0, -0.4, 1.4], "RPBE": [-6.6, -3.4, -1.1], "range": [4.2, 3.5, 2.9], "range_without_RPBE": [0.9, 0.8, 0.6]}}}, "in_rev-vdW-DF2": {"apart": {"Me-amd*": "N to 1 Al (×2)", "CH3NC(CH3)NCH2*": "C to 1 Al; N to 1 Al (×2)", "H*": "H to 1 Al"}, "along_the_path": {"before": {"eV_against_the_top_on_the_structures_mesh": -0.51, "parting_C1–H2_Å": 1.12, "bonded": "N to 1 Al; C to 1 Al; N to 2 Al"}, "top": {"eV_against_the_top_on_the_structures_mesh": 0.0, "parting_C1–H2_Å": 1.65, "bonded": "H to 1 Al; N to 1 Al; C to 1 Al; N to 2 Al"}, "after": {"eV_against_the_top_on_the_structures_mesh": -0.32, "parting_C1–H2_Å": 3.08, "bonded": "H to 1 Al; N to 1 Al; C to 1 Al; N to 2 Al"}}, "at_the_top": {"bonds_to_the_slab_Å": {"H2–Al(s)": [1.8], "N5–Al(s)": [1.99], "C6–Al(s)": [2.07], "N11–Al(s)": [2.01, 2.02]}, "own_bonds_Å": {"C1–N5": 1.33, "N5–C6": 1.47, "C6–C7": 1.53, "C6–N11": 1.5, "N11–C12": 1.49}, "bader_charge_e": -2.44, "bader_charges_e": {"C1": 0.5, "N5": -1.34, "C6": 0.03, "C7": 0.0, "N11": -1.49, "C12": 0.27}, "work_function_eV": {"clean": 3.87, "with_it": 3.38}, "largest_move_of_a_slab_atom_Å": 0.45, "wavenumbers_cm-1": "690i 129 145 155 207 215 252 273 304 314 346 386 474 527 549 593 665 754 834 876 960 968 1026 1063 1083 1102 1141 1199 1221 1344 1374 1379 1421 1436 1439 1455 1475 2898 2905 2967 2971 2982 2996 3001 3091", "structure_Å": "C1 0.00 0.00 2.58; H2 -0.70 -1.26 1.77; H3 0.17 -0.64 3.45; H4 -0.89 0.64 2.61; N5 1.03 0.45 1.86; C6 2.17 -0.46 1.69; C7 2.39 -1.45 2.83; H8 1.58 -2.19 2.88; H9 3.32 -2.01 2.64; H10 2.47 -0.96 3.81; N11 3.42 0.30 1.38; C12 4.09 0.87 2.58; H13 3.39 1.51 3.14; H14 4.46 0.08 3.25; H15 4.95 1.48 2.27; Al(s) -1.17 -2.06 0.23; Al(s) 0.69 1.33 0.11; Al(s) 1.63 -1.40 -0.07; Al(s) 4.45 -0.82 0.07; Al(s) 3.51 1.73 -0.05"}}, "run_times": ["a search for a fragment's poses with the learned potential PET-MAD (105 atoms): 1,181 s on 16 vCPUs (Intel Xeon).", "a search for a step's saddles with the learned potential PET-MAD (105 atoms): 1,179 s on 16 vCPUs (AMD EPYC).", "rev-vdW-DF2 search for a saddle and its ends in our DFT code, with the learned potential PET-MAD choosing the steps, 2 runs (105 atoms): 677 to 1,437 s each on 16 vCPUs (AMD EPYC, Intel Xeon).", "rev-vdW-DF2 relaxation of a slab in our DFT code (90 atoms): 31 s on 16 vCPUs (AMD EPYC).", "rev-vdW-DF2 single point on a slab in our DFT code, with a search for lower electronic states, 3 runs (90 to 105 atoms): 22 to 587 s each on 16 vCPUs (AMD EPYC, Intel Xeon).", "r²SCAN+rVV10 single point on a slab in our DFT code, with a search for lower electronic states, 2 runs (90 to 105 atoms): 209 to 533 s each on 16 vCPUs (Intel Xeon).", "optB88-vdW single point on a slab in our DFT code, with a search for lower electronic states, 2 runs (90 to 105 atoms): 51 to 123 s each on 16 vCPUs (AMD EPYC, Intel Xeon).", "RPBE single point on a slab in our DFT code, with a search for lower electronic states, 2 runs (90 to 105 atoms): 59 to 205 s each on 16 vCPUs (AMD EPYC, Intel Xeon).", "searches for saddles and their ends with a learned potential, and not DFT (105 atoms): 25 s on one shared H100.", "rev-vdW-DF2 force constants of an adsorbate by finite differences in our DFT code, 3 runs (105 atoms): 549 to 1,092 s each on 16 vCPUs (AMD EPYC, Intel Xeon)."]}